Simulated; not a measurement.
{"formula": "FeIr2Al8", "space_group": "Immm", "property": "plasma frequency and Fermi velocity", "method": {"name": "r²SCAN", "program": "The DFT code and BoltzTraP2 26.3.1", "known_error": "In our tests on 28 metals, its plasma frequencies missed the measured ones by 13% in the median and were mostly too high, most of all in the magnets Fe and FeSn, at 1.7 and 2.6 times the measured."}, "notes": ["BoltzTraP2 interpolated the bands from 179 irreducible k-points. The sums over the Fermi surface are at 300 K, without spin–orbit coupling, averaged over magnetic domains. The plasma frequency is Drude's, unscreened. All electrons are taken to have one mean free path λ, which isn't calculated. Correlations that make electrons heavier are left out.", "These are the figures of the magnetic order that is given, and can change much with that order.", "The remaining notes are on the crystal's structure and ground state.", "r²SCAN puts the magnetic metals Cr, Fe and Co too low in energy beside many of their compounds, so one that has been made can seem unstable, most of all where that element is among its competing phases.", "r²SCAN can give a metal moments that are too large, or that the real one lacks, and can choose the wrong order."], "structure": {"cell": {"a": 4.044, "b": 7.409, "c": 10.76}, "sites": [["Fe", "2a", 0, 0, 0], ["Ir", "4i", 0, 0, 0.2976], ["Al", "4h", 0, 0.1813, 0.5], ["Al", "4j", 0.5, 0, 0.1357], ["Al", "8l", 0, 0.2804, 0.1584]], "relaxed_in": "r²SCAN", "starting_structure": "a calculated one from the Alexandria database"}, "values": {"plasma_frequency_eV": 2.95, "rms_fermi_velocity_1e5_m_per_s": 5.39, "resistivity_times_mean_free_path_1e-16_ohm_m2": 32.7, "lowest_plasma_frequency_eV": 2.28, "highest_plasma_frequency_eV": 3.9, "resistivity_times_mean_free_path_along_best_axis_1e-16_ohm_m2": 20.0, "resistivity_times_mean_free_path_along_worst_axis_1e-16_ohm_m2": 50.6}, "ground_state": {"method": "r²SCAN", "program": "dft", "energy_above_hull_meV_per_atom": 42, "magnetic_order": "antiferromagnetic"}, "notes_on_the_results": {"notes": ["The plasma frequency is 3.90 eV along a, 2.40 along b and 2.28 along c, with a root mean square of 2.95. On their own k-mesh, these sums have 0.17 states per eV and atom at the Fermi level.", "The resistivity times λ is 20.0 × 10⁻¹⁶ Ω m² along a, 45.4 along b and 50.6 along c, with a harmonic mean of 32.7."]}, "run_times": {"this_property": ["r²SCAN single point with band energies, 3 runs (22 atoms, 300 k-points, spin-polarised): from 25 s (bands at 72 k-points) to 60 s (bands at 320 k-points) on 16 vCPUs, summing to 2.2 min.", "BoltzTraP2, band interpolation and Boltzmann transport, 2 runs (22 atoms, 10 bands): 4 s (72 irreducible k-points) and 5 s (179 irreducible k-points) on 4 vCPUs (AMD EPYC).", "Together these used 36 vCPU-minutes."]}}